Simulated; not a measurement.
{"formula": "SrAl4O7", "space_group": "C2/c", "property": "point defect", "of": {"defect": "La on Sr's site"}, "method": {"name": "HSE06 supercell at one k-point, with the atoms held where r²SCAN left them after a search in PBEsol, and corrected for its size", "program": "VASP 6.6.1, with our DFT code for the band gap and the permittivities, and pydefect 0.10.1 for the correction", "known_error": "Twenty donors' levels were 0.13 eV from measured ones on average, but the eight deeper than 0.1 eV were 0.3 off and the worst 1.2."}, "notes": ["Charges from +1 to −1 were calculated, in a supercell of 96 atoms whose images lie 10.6 Å apart. There, at one mean-value k-point, away from Γ, VASP relaxed eleven defect structures with PBEsol, and then, with r²SCAN, the best at each charge that the defect held. A relaxation stops, often at its first step in the second functional, once it is predicted to gain under 4 meV more in the first or 8 meV in the second, and that gain is counted. One that runs out of steps may have up to 50 meV left. The size correction (after Kumagai and Oba) uses a static permittivity of 5.8 to 9.1 by axis.", "Only the nearest neighbours are listed, so longer bonds may be left out.", "The remaining notes are on the crystal's structure and ground state.", "The gap in r²SCAN is typically 20 to 30% too narrow, by our tests."], "caution": "Some of these results are doubtful; see the notes after them.", "values": {"host_band_gap_eV": 5.55, "stable_charges": null, "transition_levels": [{"charges": "+1/0", "above_valence_band_eV": null, "below_conduction_band_eV": null}]}, "structure": {"cell": {"a": 13.059, "b": 9.03, "c": 5.549, "beta": 106.18}, "sites": [["Sr", "4e", 0, 0.1894, 0.25], ["Al", "8f", 0.1215, 0.4402, 0.7654], ["Al", "8f", 0.1685, 0.0867, 0.7942], ["O", "4e", 0, 0.475, 0.25], ["O", "8f", 0.119, 0.0377, 0.045], ["O", "8f", 0.1249, 0.259, 0.6704], ["O", "8f", 0.1903, 0.445, 0.0971]], "relaxed_in": "r²SCAN", "starting_structure": "a measured one from the Crystallography Open Database"}, "ground_state": {"method": "r²SCAN", "program": "our DFT code", "energy_above_hull_meV_per_atom": 13, "magnetic_order": "none"}, "notes_on_the_results": {"notes": ["VASP then ran HSE06 on two of the defect's structures and on the perfect cell, with the atoms held. Those are the states that were stable in r²SCAN or might become so, with any other spin that lay lowest in PBEsol but that neither of the two could hold, and the hybrid hasn't tested any other charge. The valence-band top is the perfect cell's highest level, moved by r²SCAN's step from its k-point to the true top, and the gap of 5.5 eV is HSE06's by our DFT code.", "The study in r²SCAN has these doubts. At a charge of 0 the electron settles on La, whose empty 4f levels r²SCAN puts too low, so that charge's energy and levels aren't settled. The hybrid ran only on its structures, so a level beside a charge of 0 isn't settled here either.", "As the Fermi level rises through the gap, the defect's charge seems to go from +1 to 0. (+1/0) isn't settled: at a charge of 0, the study in r²SCAN, with self-interaction taken out, traps its electron, and the hybrid binds it less than that study does, and by under 0.6 eV if at all, on a structure from that study. It isn't known whether the defect can turn negative.", "Counting from the valence-band top, the study from r²SCAN's energies, in the same gap, has (+1/0) at 4.17 eV. That study's energy at a charge of 0 isn't plain r²SCAN's, whose self-interaction tends to spread a carrier. The trapped electron's energy is taken from its orbital, as calculated in the same structure without that carrier. Not all of that study's levels are settled.", "At a charge of +1, it has 7 O at 2.47 to 2.68 Å, where Sr had 7 O at 2.53 to 2.81 Å.", "With self-interaction taken out, the study in r²SCAN traps an electron 1.38 eV from the conduction-band bottom, at a charge of 0. Methods can differ by half an eV or more on such a carrier, even on one structure.", "Where La has a partly filled d or f shell, its levels are less sure, since its structures and spins come from semilocal functionals, and a hybrid too can misplace such a shell. At a charge of −1 the extra electrons spread widely from each of the search's usual starting structures that settled in PBEsol, whose conduction band lies too low. So four distorted starting structures were relaxed again at a k-point where that band lies 0.82 eV higher. The lowest structure that kept those electrons localised was relaxed in r²SCAN at the usual k-point, and kept them there too.", "These further numbers aren't settled. A state at a charge of 0 isn't counted, since a carrier is bound less than in r²SCAN with its self-interaction taken out. If it is counted, then by HSE06's own states, at +1 and 0, (+1/0) lies 0.59 eV inside the conduction band.", "No starting structure put a second electron into the first one's distortion, so a state with two may lie lower than any here, which would deepen its level or add one.", "HSE06 often makes so wide a gap too narrow, by a few tenths of an eV or, in the widest, by over 2 eV, so levels may lie further from one edge or both than is given, and one just inside the true gap may be missed."]}, "run_times": {"this_property": ["Our DFT code, r²SCAN single point (24 atoms, 32 k-points): 7 s on 4 vCPUs (AMD EPYC 9R45).", "Our DFT code, HSE06 single point (24 atoms, 24 k-points): 47 s on 16 vCPUs (AMD EPYC).", "Our DFT code, r²SCAN single point with band energies (24 atoms, 60 k-points, bands at 4 k-points): 12 s on 4 vCPUs (AMD EPYC).", "Our DFT code, r²SCAN DFPT Γ-point phonons, permittivity and Born charges with their ground state (24 atoms, 32 k-points, further k-points of its own for the field's response): 2.1 min on 4 vCPUs (Intel Xeon 6975P-C).", "pydefect, finite-size charge corrections, 18 runs: 2 to 4 s each on 4 vCPUs, summing to 44 s.", "Its runs, timed or not, include those on the perfect crystal, and the semilocal search for the defect's structures."]}}